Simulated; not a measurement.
{"formula": "CoRhPd2As2", "space_group": "P-4m2", "property": "Bader charges", "method": {"name": "r²SCAN, with Bader's analysis of the density", "program": "our DFT code", "known_error": "In our tests on over 100 crystals, our DFT code's and VASP's mean charges of an element differed by 0.01 e in the median, and by about 0.3 e at most, in perchlorates, where our DFT code's match a calculation with all the electrons."}, "notes": ["A Bader charge is not an oxidation state: in a salt it's usually smaller, and in an alloy it also counts how the atoms share the space.", "Our own script averages the atoms' charges, and gives any maximum of the density on a bond between two like atoms of a non-metal or metalloid to those atoms.", "Electrons between the atoms, as in an electride, count as an atom's unless the density has a maximum there.", "The remaining notes are on the crystal's structure and ground state.", "r²SCAN puts the magnetic metals Cr, Fe and Co too low in energy beside many of their compounds, so one that has been made can seem unstable, most of all where that element is among its competing phases."], "structure": {"cell": {"a": 3.779, "c": 6.153}, "sites": [["Co", "1a", 0, 0, 0], ["Rh", "1b", 0.5, 0.5, 0], ["Pd", "2g", 0, 0.5, 0.3686], ["As", "2g", 0, 0.5, 0.7624]], "relaxed_in": "r²SCAN", "starting_structure": "a calculated one from the Open Quantum Materials Database"}, "values": {"mean_charges_e": {"Co": 0.2, "Rh": -0.25, "Pd": 0.0, "As": 0.03}, "mean_basin_volumes_Å3": {"Co": 10.6, "Rh": 14.5, "Pd": 16.7, "As": 14.7}}, "ground_state": {"method": "r²SCAN", "program": "our DFT code", "energy_above_hull_meV_per_atom": 25, "magnetic_order": "none"}, "run_times": {"this_property": ["Our DFT code, r²SCAN single point with Bader charges (6 atoms, 968 k-points): 26 s on 4 vCPUs (AMD EPYC)."]}}